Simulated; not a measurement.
{"formula": "CaPtSi3", "space_group": "I4mm", "property": "barrier to an atom's migration", "of": {"atom": "Si", "mechanism": "interstitial", "path": "the easiest"}, "method": {"name": "r²SCAN in a supercell, on paths from nudged elastic bands in the learned potential PET-MAD", "program": "The DFT code, with UPET 0.3.1 and ASE 3.30 for the paths", "known_error": ""}, "notes": ["The barrier is the least energy, above the lowest form of one isolated interstitial, at which the hops that were found join into an endless path. The energy to make the interstitial, its binding to other defects, and zero-point motion are left out.", "The supercell has 45 atoms and repeats every 9.9 Å, with the crystal's lattice held. The interstitial is neutral, since the crystal is a metal.", "The potential's own figures, the hops' lengths and the size corrections come from structures that the learned potential PET-MAD relaxed and DFT didn't. The potential was trained on r²SCAN.", "Each energy has its own size correction, for the strain between the defect and its periodic copies, which the potential finds in a cell of 270 atoms.", "The limiting hop is that of DFT's path, and needn't be the one that sets the potential's own barrier.", "An element's sites are numbered in the order in which the structure lists them.", "The search follows a limited number of forms and hops, and can miss a lower path.", "Fixed settings of the search for hops, unless a run says otherwise: BFGS relaxes the defect's forms to 0.015 eV/Å or for 150 steps, whichever comes first. Each hop is first relaxed halfway along, in up to 5 of the roomiest ways past the atoms in between. Only hops that may bear on a barrier, and a few more, get a band, by one of those ways. Another way gets one only if its middle lies below that band's top, so a lower way can be missed. A band starts with 5 to 9 images between its ends, and has springs of 1 eV/Å² and the improved tangent. FIRE moves it to 0.3 eV/Å or for 25 steps, and then, with its top image climbing and looser limits for the others, to 0.04 eV/Å or for 80 steps. A band that passes a resting place is split there. A top image that hasn't settled is then moved on its own, by BFGS. A hop is given up if its ends relax to other places, if over 0.12 eV/Å is left on its top image, or if an atom jumps over 2.2 Å between images. In a larger cell BFGS relaxes each form and saddle to 0.01 eV/Å or for 110 steps, with a saddle kept from moving along its unstable mode, or along its band if none is found. It counts as lost there if its fastest atom's distance to one of its 4 nearest neighbours changes by over 0.3 Å. Any band still running 120 minutes into the search is stopped, and so is any relaxation at 180 minutes.", "Fixed settings of the denser bands in PET-MAD: up to 12 hops that still have no saddle, and may decide the easiest path or the barrier that was asked for, get such bands from two starts, and keep the lower. Those have 7 to 35 images between their ends, whatever number the run has set, and springs of 5 eV/Å². FIRE moves them whole for up to 250 steps, and only then do their top images climb, by BFGS. They are given up 220 minutes into the search, and in this potential the search's other two limits on time are 180 minutes longer than usual.", "Fixed settings of DFT's correction of a hop: it takes up to 10 quasi-Newton steps, which start from the potential's force constants and move no atom over 0.2 Å. They end once the next is predicted to change the energy by under 0.02 eV, or 0.06 after the last that is allowed, and that change is added. A saddle whose first forces reach 0.15 eV/Å (rms) is also tested by a step off it, if any step is left.", "The values leave out spin–orbit coupling."], "structure": {"cell": {"a": 4.224, "c": 9.851}, "sites": [["Ca", "2a", 0, 0, 0], ["Pt", "2a", 0, 0, 0.358], ["Si", "2a", 0, 0, 0.5994], ["Si", "4b", 0, 0.5, 0.2407]], "relaxed_in": "r²SCAN", "starting_structure": "a calculated one from the Materials Project"}, "values": {"barrier_eV": 0.21, "path_crosses_the_crystal": "in the ab plane", "hops_calculated_in_DFT": [{"between": "form A and form B", "atoms_move_in_step": false, "atoms_move_by_Å": [1.61, 1.12, 1.1], "saddle_above_the_lowest_form_eV": 0.21}, {"between": "form B and form B", "atoms_move_by_Å": [1.42, 1.13, 1.12], "saddle_above_the_lowest_form_eV": 0.24}], "energy_above_the_lowest_form_eV": {"form A": 0.0, "form B": 0.2}, "neighbours_of_the_atom_that_moves_farthest": {"at_the_limiting_saddle": "3 Si at 2.18 to 2.25 Å and 1 Pt at 2.48 Å", "nearest_other_atom_there": "Ca at 2.90 Å"}, "size_correction_in_the_barrier_eV": -0.08, "by_the_learned_potential_alone": {"barrier_eV": 0.32, "energies_along_the_limiting_hop_without_size_correction_eV": [0.0, 0.2, 0.43, 0.39, 0.38, 0.37, 0.32], "limiting_hop_bows_by_Å": 0.5}}, "ground_state": {"method": "r²SCAN", "program": "dft", "energy_above_hull_meV_per_atom": 12, "magnetic_order": "none"}, "notes_on_the_results": {"notes": ["As the potential relaxes it, without DFT, the interstitial can rest in several forms. Form A is a pair of Si atoms 2.17 Å apart, in place of one on a site of Si1. Form B, which is 0.30 eV higher, is a pair of Si atoms 2.20 Å apart, in place of one on a site of Si2. Form C, which is 0.31 eV higher, is at (0.00, 0.50, 0.49), with 4 Si at 2.34 to 2.70 Å, 2 Pt at 2.42 Å and 2 Ca at 2.65 Å.", "On the potential's interstitial and saddle, r²SCAN found forces of 0.12 eV/Å (rms). Relaxing them in r²SCAN moved atoms by up to 0.07 Å. That took 1 step for the interstitial and 1 step for the saddle.", "Of 24 candidate hops, the potential has a finished band for 13. The search dropped 11 of the 24 beforehand, for lying over about 5 eV halfway or for sliding to another resting place. With no correction for the cell's size, it has the limiting hop's top at 0.43 eV. The lowest hops that this calculation left to the potential are one from form A to form C, in which 2 atoms move together, by 1.99 and 1.10 Å, with its top at 1.18 eV; one from form A to form C, in which 3 atoms move together, by 2.50, 1.94 and 1.12 Å, at 1.45 eV; one from form A to form A, in which the interstitial only turns in place, 2 atoms moving by 1.54 and 1.52 Å, at 1.60 eV.", "Joining hops into one network in all three directions takes 1.35 eV, by a calculation that rests partly on structures which only the potential relaxed.", "In the supercell the potential has 0.38 eV for the saddle that limits its own easiest path, and on the same structures, with no atom moved, a second potential, PET-OMat, has 0.06 eV."]}, "run_times": {"this_property": ["The learned potential PET-MAD, relaxations and nudged elastic bands for an interstitial's hops, then single points of the smaller cell in PET-OMat (46 atoms, at least 13 paths, minima and saddles relaxed again with 271 atoms): 53 min on 16 vCPUs (AMD EPYC).", "The learned potential PET-MAD, finite-difference Hessian to precondition DFT's steps, 4 runs (46 atoms): 34 to 44 s each on 4 vCPUs (AMD EPYC), summing to 2.5 min.", "r²SCAN single point, 8 runs (46 atoms, 96 k-points): 36 to 72 s each on 16 vCPUs (AMD EPYC), summing to 6.9 min.", "Together these used 16 vCPU-hours."]}}